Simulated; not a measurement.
{"property": "core-level binding energies and their shifts (XPS)", "surface": "bare NiAl(110)", "species": "AlH3(NMe3) (trihydrido(trimethylamine)aluminium), adsorbed whole. Its Al is bonded to 2 Ni of the surface; 2 of its H are each bonded to 1 Ni of the surface.", "structure_from": "r²SCAN+rVV10 in our DFT code relaxed it, after a search with a learned potential. It's the lowest structure found in which the adsorbate stays whole, and its reactions, which may lead lower, weren't searched for. In that functional it lies at -2.31 eV from the clean slab and the free adsorbate.", "series": ["Core levels after adsorption of compounds of Al on bare NiAl(110), changing the ligands", "Core levels after adsorption of AlH3(NMe3) on bare silicides and aluminides, changing the compound"], "slab": "The slab was cut from the bulk crystal, with 4 atomic layers. The lowest 2 are held at the bulk's places. Here its cell has 32 Ni, 33 Al, 12 H, 3 C and N in all, on 0.92 nm², which makes 1.08 of the added species per nm².", "definition": "A binding energy is the energy that takes one electron out of that atom's core shell, with the other electrons relaxed and the nuclei held, as in the main line of an X-ray photoelectron spectrum (XPS). It counts from the Fermi level. For a shift from a gas, the clean face's work function is added. A shift is this line less the other, so that a positive one is a higher binding energy. Its initial-state part is the change in the depth of the shell's Kohn–Sham level without a hole, and its final-state part is the rest, which is negative where the hole is better screened. Satellites, multiplets and vibrations are left out.", "method": "Plane-wave PAW DFT in VASP 6.6.1, in r²SCAN, RPBE and PBEsol, all on that one structure, with a cutoff of 450 eV, real-space projectors, Gaussian smearing of 0.15 eV, a Γ-centred 3×3 mesh, and the Coulomb kernel cut off across the vacuum. The PAW files are Ni, Al_GW, H, C and N_GW. Each energy is the difference of two self-consistent total energies, with and without the hole (ΔSCF). The hole is spherical and has no spin, and the rest of the core is frozen. The runs have no spin. The electron goes to the Fermi level. Our own classical correction, for a charge and its mirror image with the calculated dipole, takes out the repulsion of the hole's periodic images. Charges are Bader's, from critic2, and count the hole's own. They're only a rough guide to a shift, since a hole makes its atom's basin swell, and the border between two atoms of one element moves easily. So a species' gain of Bader electrons overstates what the hole draws from the slab, most of all where its atom is bonded to the surface. A bond here is a distance within about 0.4 Å of the sum of two covalent radii. For H that is 0.3 Å, but one of the species' that bridges to the surface stays bonded until it's about a fifth further off than in the free molecule.", "scale": "The calculation gives only differences, so each functional is made to match one measured line of each element, which no shift depends on: Al 2p3/2 at 72.7 eV from the Fermi level in aluminium (as given by Preobrajenski et al., 2021); N 1s at 405.52 eV in NH3 gas (as given by Jana and Herbert, 2023); C 1s at 290.84 eV in CH4 gas (as given by Wang and Chong, 2025); Ni 2p3/2 at 852.8 eV from the Fermi level in NiAl (as given by Hsu et al., 1988).", "known_errors": "Our lab check was on faces of metals, clean and with atoms or small molecules. r²SCAN missed 19 measured shifts of the substrate's own top atoms by 0.07 eV on average, or 20% of their mean size (RPBE by 0.06 eV and PBEsol by 0.06 eV), and by 0.1 at most, and had the right sign in 15 of the 15 of 0.2 eV or more. It missed 34 binding energies by 0.20 eV on average, or 0.05% (RPBE by 0.26 eV and PBEsol by 0.27 eV), and by 0.7 at most. In a change of those from one species or surface to another it missed by 0.29 eV, or 23% of the changes' mean size. That met our own marks. It had no case like this one, with such a species on this sort of substrate, so these values' errors may be larger. The scale of Al is set in a metallic crystal, and carries over to other materials less well. On such scales r²SCAN's binding energies of gases were off from measurements by -0.1 to +0.1 eV for Sn, -1.2 to -0.3 eV for Ti, -1.1 to -0.3 eV for Cr, +0.3 to +0.4 eV for Fe and +0.2 to +0.9 eV for Co (at most 0.3%), and no other element was tested. A distance between such a line and another element's has that error too, and shifts between like compounds should be surer. On the molecules by which we chose the PAW files, r²SCAN's shifts differed on average from those of all-electron PySCF, whose whole core relaxes, by 0.15 eV for Al (6%; 6 molecules; 0.09 eV in the final-state part alone), 0.04 eV for N (1%; 8 molecules; 0.02 eV in the final-state part alone), 0.05 eV for C (1%; 10 molecules; 0.03 eV in the final-state part alone) and 0.08 eV for Ni (8%; 3 molecules; 0.23 eV in the final-state part alone). In tests on Al, Cu or Ru, a line moved by 0.02 eV on average and 0.07 at most with the holes twice as far apart, at the same coverage (6 holes, in PBEsol); by 0.01 eV on average and 0.02 at most with a finer k-mesh (6 holes, in PBEsol); by 0.04 eV on average and 0.14 at most with a cutoff of 600 eV and exact projectors (6 holes, in r²SCAN). At the top of a tall species the holes' distance moved one by 0.11 eV. No thicker slab of a metal was tested. No shift of a surface species from a free molecule was checked against measurements, and such a one also has the error of the face's vacuum level. The lines are for this coverage, and include the field of the species in the other cells. In three PBEsol tests outside metals, a quarter of the coverage moved a line by 0.14 to 0.37 eV, or 14 to 27% of the species' change to the vacuum level. A line also depends on its structure: bonds 0.02 Å shorter moved one molecule's Hf 4f by 0.22 eV.", "substrate": {"about": "Its own lines are of a hole in a supercell of 128 atoms of the bulk crystal, at the slab's calculated lattice. The scales' crystals have lattices of their own, so even a pure metal's line can differ a little from the one that sets its scale.", "binding_energy_eV": {"Ni 2p3/2": {"r²SCAN": 852.87, "RPBE": 852.87, "PBEsol": 852.87}, "Al 2p3/2": {"r²SCAN": 72.42, "RPBE": 72.48, "PBEsol": 72.46}}, "clean_face's_work_function_eV": {"r²SCAN": 4.83, "RPBE": 4.62, "PBEsol": 4.81}, "work_function_with_the_species_in_r²SCAN_eV": 3.01}, "lines": [{"line": "Al 2p3/2", "atom": "Al1", "which_is": "Al in AlH3(NMe3), bonded to 3 H and N, and to 2 Ni of the surface", "atoms_like_it_with_itself": 1, "bond_lengths_ang": {"H": [1.6, 1.85, 1.85], "N": [2.07], "surface Ni": [2.41, 2.41]}, "height_over_the_clean_face's_outermost_heavy_atom_ang": 2.0, "binding_energy_eV": {"r²SCAN": 73.24, "RPBE": 73.26, "PBEsol": 73.17}, "shifts": [{"from": "the substrate's own line", "eV": {"r²SCAN": 0.82, "RPBE": 0.79, "PBEsol": 0.72}, "initial-state_part_in_r²SCAN_eV": 0.49, "final-state_part_in_r²SCAN_eV": 0.33}, {"from": "free AlH3(NMe3)'s Al bonded to 3 H and N", "eV": {"r²SCAN": -0.41, "RPBE": -0.57, "PBEsol": -0.44}, "initial-state_part_in_r²SCAN_eV": 2.44, "final-state_part_in_r²SCAN_eV": -2.85}], "in_r²SCAN": {"bader_charge_without_and_with_the_hole_e": [2.15, 1.36], "species'_gain_of_bader_electrons_with_the_hole": 1.32, "correction_for_the_hole's_images_already_included_eV": -0.02}}, {"line": "N 1s", "atom": "N2", "which_is": "N in AlH3(NMe3), bonded to 3 C and Al", "atoms_like_it_with_itself": 1, "bond_lengths_ang": {"C": [1.48, 1.48, 1.48], "Al": [2.07]}, "height_over_the_clean_face's_outermost_heavy_atom_ang": 3.6, "doubt": "With a hole in every cell the work function is under 2 eV, so the species probably draws too many electrons. In one such test, putting the holes twice as far apart cut those by 30%, and the line by 0.11 eV.", "binding_energy_eV": {"r²SCAN": 401.49, "RPBE": 401.52, "PBEsol": 401.56}, "shifts": [{"from": "free AlH3(NMe3)'s N bonded to 3 C and Al", "eV": {"r²SCAN": -0.25, "RPBE": -0.39, "PBEsol": -0.34}, "initial-state_part_in_r²SCAN_eV": 1.49, "final-state_part_in_r²SCAN_eV": -1.74}], "in_r²SCAN": {"bader_charge_without_and_with_the_hole_e": [-1.28, -1.2], "species'_gain_of_bader_electrons_with_the_hole": 0.61, "correction_for_the_hole's_images_already_included_eV": -0.17}}, {"line": "C 1s", "atom": "C3", "which_is": "C in AlH3(NMe3), bonded to 3 H and N", "atoms_like_it_with_itself": 3, "bond_lengths_ang": {"H": [1.09, 1.09, 1.09], "N": [1.48]}, "height_over_the_clean_face's_outermost_heavy_atom_ang": 4.4, "doubt": "With a hole in every cell the work function is under 2 eV, so the species probably draws too many electrons. In one such test, putting the holes twice as far apart cut those by 30%, and the line by 0.11 eV. The hole draws much of an electron from the slab, although it lies over 4 Å above the surface. That state may be weak in a spectrum, whose main line would then lie higher.", "binding_energy_eV": {"r²SCAN": 287.24, "RPBE": 287.12, "PBEsol": 287.08}, "shifts": [{"from": "free AlH3(NMe3)'s C bonded to 3 H and N", "eV": {"r²SCAN": -0.08, "RPBE": -0.32, "PBEsol": -0.21}, "initial-state_part_in_r²SCAN_eV": 1.35, "final-state_part_in_r²SCAN_eV": -1.43}], "in_r²SCAN": {"bader_charge_without_and_with_the_hole_e": [0.26, -0.84], "species'_gain_of_bader_electrons_with_the_hole": 0.69, "range_of_the_like_atoms'_initial-state_shifts_from_this_one_eV": [-0.25, 0.0], "correction_for_the_hole's_images_already_included_eV": -0.08}}, {"line": "Ni 2p3/2", "atom": "Ni4", "which_is": "surface Ni bonded to H, 6 Al and 4 Ni, and to Al of the species", "atoms_like_it_with_itself": 2, "bond_lengths_ang": {"H": [1.54], "Al": [2.47, 2.5, 2.53, 2.55, 2.55, 2.58], "Ni": [2.87, 2.89, 2.91, 3.0], "species Al": [2.41]}, "height_over_the_clean_face's_outermost_heavy_atom_ang": 0.1, "binding_energy_eV": {"r²SCAN": 853.24, "RPBE": 853.21, "PBEsol": 853.19}, "shifts": [{"from": "the substrate's own line", "eV": {"r²SCAN": 0.37, "RPBE": 0.33, "PBEsol": 0.32}, "initial-state_part_in_r²SCAN_eV": 0.44, "final-state_part_in_r²SCAN_eV": -0.07}], "in_r²SCAN": {"bader_charge_without_and_with_the_hole_e": [-1.53, -0.68], "correction_for_the_hole's_images_already_included_eV": 0.0}}], "agreement_of_the_functionals": {"shifts_whose_sign_they_agree_on": 4, "shifts_whose_sign_they_disagree_on": 0, "other_shifts_within_0.1_eV_of_zero_in_one_or_more": 1, "their_mean_span": "0.14 eV, or 36% of the shifts' mean size"}, "clean_face's_top_atoms'_binding_energies_in_r²SCAN_eV": ["Al bonded to 6 Ni and 4 Al, 0.0 Å deep: 72.25", "Ni bonded to 6 Al and 4 Ni, 0.2 Å deep: 852.50", "Al bonded to 8 Ni and 6 Al, 2.1 Å deep: 72.27", "Ni bonded to 8 Al and 6 Ni, 2.1 Å deep: 852.83"], "structure": {"about": "In Å, with z along the outward normal. The atoms with lines are numbered, and the rest of the species and the slab's nearest atoms follow.", "cell_ang": [[11.43, 0.0, 0.0], [-5.715, 8.082, 0.0], [0.0, 0.0, 22.0]], "atoms": ["Al1 0.00 0.00 0.00", "N2 0.04 1.34 1.57", "C3 -1.14 1.03 2.41", "Ni4 -1.43 0.20 -1.93", "H -1.75 0.38 -0.44", "H -0.03 -1.27 0.98", "H 1.78 0.25 -0.43", "C 1.27 1.04 2.34", "C 0.03 2.79 1.26", "H 1.30 -0.03 2.56", "H 2.14 1.30 1.74", "H 1.28 1.62 3.27", "H -1.13 -0.03 2.66", "H -1.11 1.63 3.32", "H -2.04 1.27 1.85", "H 0.07 3.37 2.18", "H 0.89 3.04 0.64", "H -0.88 3.04 0.71", "Ni 1.44 0.17 -1.93", "Al -2.89 2.20 -2.02", "Al 0.01 2.24 -2.10", "Al -2.86 -1.89 -2.02", "Al 0.00 0.13 -4.04", "Al -2.84 0.13 -4.05", "Al 0.00 -1.94 -2.07", "Al 2.89 2.19 -2.03", "Al -2.84 6.18 -2.01", "Ni -1.44 2.13 -4.09", "Ni -4.33 0.14 -2.19", "Ni -1.42 -1.87 -4.10", "Ni 4.34 0.14 -2.19", "Ni 1.46 4.19 -2.19", "Ni -1.44 4.19 -2.20"]}, "run_times": ["the ground state of a slab in VASP, in PBEsol and then RPBE and then r²SCAN (81 atoms): 1,349 s on 16 vCPUs (AMD EPYC).", "a core hole of a slab in VASP, in PBEsol and then RPBE and then r²SCAN, 4 runs (81 atoms): 911 to 2,195 s each on 16 vCPUs (AMD EPYC, Intel Xeon)."]}